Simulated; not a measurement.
{"formula": "YUS4", "space_group": "C2/m", "property": "altermagnetism and spin splitting", "method": {"name": "r²SCAN+rVV10", "program": "dft", "known_error": "Its classing of a given order agreed with a second analysis for all 137 antiferromagnets in our tests, so it is as sure as the calculated order and structure."}, "notes": ["The values leave out spin–orbit coupling.", "The remaining notes are on the crystal's structure and ground state.", "A partly filled 5f shell has several states in r²SCAN, and a calculation can end in one that is up to 0.1 eV per atom above the lowest, with another gap and another ranking of the magnetic orders.", "The moments on uranium are the spins alone, without the orbital moment, which opposes the spin and is usually as large or larger. The real moments on uranium, and their order, may be quite different, or they may vanish.", "r²SCAN puts the filled 5f levels of uranium too high and the empty ones too low, so the real gap may be much wider than r²SCAN's.", "With spin–orbit coupling a gap in r²SCAN+rVV10 is usually too narrow, so it needn't be nearer the real one than the gap without.", "r²SCAN+rVV10 can choose the wrong magnetic order, or give one to a crystal that really has none."], "values": {"is_altermagnet": false, "largest_spin_moment_within_a_sphere_μB": 1.19}, "structure": {"cell": {"a": 11.694, "b": 4.034, "c": 6.851, "beta": 101.82}, "sites": [["Y", "2a", 0, 0, 0], ["U", "2d", 0, 0.5, 0.5], ["S", "4i", 0.1197, 0, 0.3893], ["S", "4i", 0.3803, 0, 0.1392]], "relaxed_in": "r²SCAN+rVV10", "starting_structure": "a calculated one from the Alexandria database"}, "ground_state": {"method": "r²SCAN+rVV10", "program": "dft", "energy_above_hull_meV_per_atom": 75, "magnetic_order": "antiferromagnetic"}, "notes_on_the_results": {"notes": ["In the calculated order, spins are opposed in all of the U–U pairs at 4.03 Å. The real crystal's pattern can be another.", "It isn't an altermagnet, since a translation takes one spin's atoms to the other's, which makes the two spins' bands the same at every k-point. None of the orders that were searched is one."]}}